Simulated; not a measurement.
{"fragment": "NO", "formula": "NO", "face": "TiN(100)", "about": "Part of a network of reactions for the thermal atomic layer deposition of TiN on itself. The slab was cut from the crystal at rev-vdW-DF2's lattice (a = 4.230 Å), and is 6.4 Å thick, with its lowest 50% of atoms held and N and Ti outermost. In rev-vdW-DF2 it had the lowest surface energy of 6 endings with the film's own formula, of 6 low-index faces that aren't polar, each in its smallest cell. In rev-vdW-DF2's tests of this slab with Cl, CO and an adatom, a finer k-mesh than the energies' moved an energy of adsorption by up to 0.03 eV (1.4%), a wider cell (where the site was the same) by 0.010 eV (0.5%), and more held layers by 0.12 eV (6.2%), where the percentages are of those energies' mean size. Its low work function can bring the program's warning of density in the vacuum, but 7.5 Å more vacuum moved the energies of NH₃, NH₂ and Br by under 0.001 eV (0.1% of their binding). Vibrations are taken on a rigid slab, so by the reduced mass the stretch of a bond to one of its N, other than H's, can be a quarter or more too low.", "method": "Plane-wave PAW DFT. rev-vdW-DF2 made the structures and vibrations, from starts that learned potentials proposed, and r²SCAN+rVV10, optB88-vdW and RPBE are single points on those structures. optB88-vdW is close kin to rev-vdW-DF2, so their agreement shows little, and RPBE has no dispersion, so it binds large fragments too weakly. A star marks what is adsorbed. Each fragment is alone in its cell on a clean face, where a film that grows is crowded and rough. Energies are electronic, with no zero-point energy unless they say so. The slab is Ti48N48, with its lowest 48 atoms held, in a cell of 1.07 nm² by 22.5 Å, with a dipole correction. Its k-mesh is 2×2 shifted for structures and 3×3 for energies, which are extrapolated from a Gaussian smearing of 0.2 eV. Each energy had a search for lower electronic states. rev-vdW-DF2's also tested for a magnet, and the other methods have spin only where it found one. Free molecules and solids were relaxed in rev-vdW-DF2 too, in cells and meshes of their own, and each method has one cutoff for them and the slab. Atoms count as bonded within 1.22 times the sum of their covalent radii plus 0.1 Å, and hollows of different stacking aren't told apart. Wavenumbers are with the slab held still, so by the reduced mass the stretch of a bond to one of its atoms is too low, by up to about half where that atom is much the lighter.", "search": "The learned potential PET-MAD relaxed 40 starts, which were made by docking it at random sites. It then tried 16 changes to the lowest. Another learned potential relaxed 48 more starts. DFT relaxed 3 of the proposed structures.", "known_errors": ["Against 9 binding energies of H, O and small molecules on Ru, Rh and Ir, derived from measurements, the mean absolute error was 0.33 eV (29% of the mean size) in rev-vdW-DF2, 0.49 (43%) in r²SCAN+rVV10, 0.33 (29%) in optB88-vdW and 0.29 (25%) in RPBE. In rev-vdW-DF2, all of them were too strong. RPBE's error is mostly that of NH₃ and two alkanes, which it binds too weakly or not at all. In rev-vdW-DF2, 7 differences between them of over 0.2 eV (0.61 on average) were 25% off, and 100% had the right sign. So rev-vdW-DF2 missed our pass mark (0.2 eV and 25%, with differences under 50% off and 85% right in sign). Trends between faces are barely tested. No measured case had a halogen, a precursor or a large ligand, or was on Mo or a compound.", "A random 75 early fragments were searched again, about three times as hard and from another seed. In rev-vdW-DF2 that found a state over 0.1 eV lower (3% of a mean formation energy) in 6 of them, by at most 0.8 eV. The larger ones among them had had about 50 to 65 starts on PET-MAD, where later ones have 112."], "adsorption_energy_eV": {"reaction": "NO(g) → NO*", "unpaired_electrons_in_the_gas": 1, "rev-vdW-DF2": -1.9, "r²SCAN+rVV10": -2.07, "optB88-vdW": -2.0, "RPBE": -1.25, "range": "0.82 eV, 45% of their mean size (0.17 eV without RPBE)", "signs": "agree"}, "formation_energy_eV": {"reaction": "NH3(g) + H2O(g) → NO* + 2.5 H2(g)", "rev-vdW-DF2": 2.31, "r²SCAN+rVV10": 2.39, "optB88-vdW": 2.1, "RPBE": 2.84, "range": "0.74 eV, 31% of their mean size (0.29 eV without RPBE)", "signs": "agree"}, "desorption": {"about": "Whole, by detailed balance with an ideal gas, assuming that every collision sticks with no barrier, on 15 sites a nm². It may react sooner. The adsorbate's atoms vibrate harmonically on a rigid slab, with imaginary modes and those under 50 cm⁻¹ raised to that, which understates the entropy of what is loosely bound.", "°C": [200, 300, 400], "rev-vdW-DF2_zero_point_change_on_adsorbing_eV": 0.05, "free_energy_of_adsorption_at_10_Pa_eV": {"rev-vdW-DF2": [-0.66, -0.4, -0.15], "r²SCAN+rVV10": [-0.83, -0.57, -0.32], "optB88-vdW": [-0.75, -0.5, -0.24], "RPBE": [0.0, 0.25, 0.51]}, "log10_rate_constant_per_s": {"rev-vdW-DF2": [-2.8, 0.6, 3.0], "r²SCAN+rVV10": [-4.6, -0.9, 1.7], "optB88-vdW": [-3.8, -0.2, 2.3], "RPBE": [4.1, 6.3, 7.9], "range": [8.7, 7.2, 6.2], "range_without_RPBE": [1.8, 1.5, 1.3]}}, "in_rev-vdW-DF2": {"bonded": "N to 2 Ti; O to 1 Ti", "bonds_to_the_slab_Å": {"N1–Ti(s)": [1.86, 2.54], "O2–Ti(s)": [2.01]}, "own_bonds_Å": {"N1–O2": 1.3}, "bader_charge_e": -1.01, "bader_charges_e": {"N1": -0.37, "O2": -0.64}, "work_function_eV": {"clean": 3.17, "with_it": 3.95}, "d_band_centre_of_the_bonded_atoms_when_clean_eV": 0.79, "largest_move_of_a_slab_atom_Å": 0.31, "wavenumbers_cm-1": "171 231 344 393 480 1094", "poses_and_their_eV_above_it_on_the_structures_mesh": [["N to 2 Ti; O to 1 Ti", 0.0], ["N to 2 Ti; O to 1 Ti", 0.03], ["N to 1 Ti", 0.14]], "structure_Å": "N1 0.00 0.00 1.75; O2 -1.06 0.71 2.00; Ti(s) -1.61 1.08 0.10; Ti(s) 0.80 -0.53 0.16"}, "run_times": ["a search for a fragment's poses with the learned potential PET-MAD (98 atoms): 198 s on 16 vCPUs (Intel Xeon).", "relaxations with a learned potential, and not DFT (98 atoms): 8 s on one shared H100.", "rev-vdW-DF2 relaxation of a slab, 4 runs (96 to 98 atoms): 53 to 220 s each on 16 vCPUs (AMD EPYC, Intel Xeon).", "rev-vdW-DF2 single point on a slab, with a search for lower electronic states, 3 runs (96 to 98 atoms): 50 to 378 s each on 16 vCPUs (AMD EPYC, Intel Xeon).", "r²SCAN+rVV10 single point on a slab, with a search for lower electronic states, 2 runs (96 to 98 atoms): 131 to 469 s each on 16 vCPUs (AMD EPYC, Intel Xeon).", "optB88-vdW single point on a slab, with a search for lower electronic states, 2 runs (96 to 98 atoms): 84 to 105 s each on 16 vCPUs (AMD EPYC, Intel Xeon).", "RPBE single point on a slab, with a search for lower electronic states, 2 runs (96 to 98 atoms): 45 to 47 s each on 16 vCPUs (AMD EPYC, Intel Xeon).", "rev-vdW-DF2 force constants of an adsorbate by finite differences in the DFT code (98 atoms): 137 s on 16 vCPUs (AMD EPYC)."]}